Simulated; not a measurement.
{"formula": "MgV4O8", "space_group": "Pm", "property": "relaxed structure and formation energy", "method": {"name": "r²SCAN+U (U = 1 eV on V)", "program": "dft", "known_error": "On oxides and halides with a U in our tests, it missed measured formation enthalpies by 0.03 eV per atom and volumes by 1% on average. Its competing phases and elements may have used any of our builds. Put on one zero, their energies agreed within 0.13 meV per atom in nine of ten, but about one magnetic run in fifty ended in another state."}, "notes": ["A learned potential took the relaxation's first steps, and DFT finished it. No distortion of lower symmetry was looked for, except any that an order of spins or orbitals brings, so the crystal may be unstable against one.", "The hull is built from a list of measured and predicted phases of these elements, in the same method. Most of those were relaxed by a learned potential and then loosely by DFT, which in a few left the potential's cell as it was.", "The energies of the metals with a U, and of O₂, F₂ and Cl₂, each have a shift that is fitted to measured formation enthalpies.", "A label such as V1 counts that element's sites, in the structure's order.", "The formation energy is relative to hcp Mg, V's fitted energy and O₂'s fitted energy.", "The relaxed crystal is itself among the listed phases, one from the Materials Project.", "In our tests on oxides, the gap in r²SCAN with a U missed measured ones by 0.5 eV on average, and was about as often too wide as too narrow.", "r²SCAN+U can choose the wrong magnetic order, or give one to a crystal that really has none."], "caution": "Some of these results are doubtful; see the notes after them.", "structure": {"cell": {"a": 5.036, "b": 2.991, "c": 9.133, "beta": 90.82}, "sites": [["Mg", "1a", 0, 0, 0], ["V", "1a", 0.0051, 0, 0.3046], ["V", "1a", 0.3922, 0, 0.7728], ["V", "1b", 0.4929, 0.5, 0.0739], ["V", "1b", 0.8891, 0.5, 0.5658], ["O", "1a", 0.0857, 0, 0.6673], ["O", "1a", 0.2992, 0, 0.1643], ["O", "1a", 0.6301, 0, 0.9421], ["O", "1a", 0.7481, 0, 0.4403], ["O", "1b", 0.1503, 0.5, 0.4063], ["O", "1b", 0.2148, 0.5, 0.9089], ["O", "1b", 0.5697, 0.5, 0.6883], ["O", "1b", 0.8541, 0.5, 0.1653]], "relaxed_in": "r²SCAN+U (U = 1 eV on V)", "before_relaxation": {"source": "a calculated one from the Materials Project", "space_group": "P1", "cell": {"a": 3.053, "b": 5.131, "c": 9.272, "alpha": 88.63, "beta": 89.87, "gamma": 89.92}, "sites": [["Mg", "1a", 0, 0, 0], ["V", "1a", 0.4898, 0.8851, 0.4332], ["V", "1a", 0.4955, 0.494, 0.9227], ["V", "1a", 0.9807, 0.0101, 0.695], ["V", "1a", 0.9944, 0.3905, 0.2235], ["O", "1a", 0.4855, 0.1514, 0.5906], ["O", "1a", 0.4892, 0.8559, 0.8338], ["O", "1a", 0.4931, 0.5645, 0.3084], ["O", "1a", 0.4968, 0.2156, 0.0883], ["O", "1a", 0.9882, 0.7505, 0.5603], ["O", "1a", 0.992, 0.0826, 0.3274], ["O", "1a", 0.995, 0.2953, 0.8332], ["O", "1a", 0.9949, 0.6293, 0.0545]]}}, "values": {"formation_energy_eV_per_atom": -2.525, "energy_above_hull_meV_per_atom": 82, "band_gap_eV": 0.24, "gap_is_direct": false, "least_direct_gap_eV": 0.48, "density_g_per_cm3": 4.3, "volume_Å3_per_atom": 10.58, "magnetic_order": "ferromagnetic", "kind_of_order_is_decided_in_this_method": true, "net_moment_μB_per_formula_unit": 6.0, "dimensions_of_bonding": 3, "is_polar": true, "nearest_neighbours_Å": {"V–O": 1.8, "Mg–O": 1.93}, "neighbours": {"Mg": "6 O at 1.93 to 2.26 Å [MgO₆ octahedron, uneven bonds, angles 76 to 114°]", "V1 and V2": "6 O at 1.80 to 2.15 Å [VO₆ octahedron, uneven bonds, angles 78 to 104°]", "V3 and V4": "6 O at 1.97 to 2.05 Å [VO₆ octahedron, angles 78 to 106°]", "O1, O4, O5 and O7": "3 V at 1.80 to 2.01 Å", "O2": "3 V at 1.97 Å and 1 Mg at 2.11 Å", "O3": "1 Mg at 1.93 Å and 3 V (1 at 1.94 and 2 at 2.05 Å)", "O6": "2 Mg at 2.03 Å and 3 V (1 at 2.04 and 2 at 2.15 Å)", "O8": "3 V (1 at 1.99 and 2 at 2.10 Å) and 2 Mg at 2.26 Å"}, "shortest_distances_of_other_pairs_Å": {"Mg–V": 2.78, "V–V": 2.88, "Mg–Mg": 2.99}, "lowest_mixture_of_other_formulas": [{"formula": "V3O5", "space_group": "P-1", "share_of_atoms": 0.615, "formation_energy_eV_per_atom": -2.519, "structure_is_from": "the Materials Project"}, {"formula": "MgVO3", "space_group": "Cmcm", "share_of_atoms": 0.385, "formation_energy_eV_per_atom": -2.749, "structure_is_from": "the Materials Project"}], "energy_above_that_mixture_meV_per_atom": 82}, "notes_on_the_results": {"notes": ["The crystal's relaxation began in space group P1 with 13 atoms in the primitive cell, and ended within 0.03 Å of the higher symmetry of space group Pm.", "Through its 6 O, Mg shares a face with 1 V, edges with 2 Mg and 5 V, and corners with 5 V. Through its 6 O, each V shares a face with 0 to 1 Mg, edges with 0 to 4 Mg and 4 V, and corners with 0 to 3 Mg and 4 V (V–O–V 125 to 131°).", "Another structure of this formula, one from the Materials Project in space group C2/m, lies 15 meV per atom below the crystal. That structure has a formation energy of −2.540 eV per atom and 10.5 Å³ per atom, and is listed with 13 atoms in its primitive cell. On its own mesh of k-points, that structure's gap is 0.4 eV in r²SCAN+U (a full calculation may find another magnetic order, and a gap that differs by about 1 eV).", "Occupations of the d shells' natural orbitals, out of 1 for each spin, with U = 1 eV on V: V4, majority 0.92, 0.88, 0.29, 0.25, 0.19 and minority 0.23, 0.22, 0.11, 0.09, 0.08; V3, majority 0.97, 0.94, 0.27, 0.25, 0.14 and minority 0.22 × 2, 0.10, 0.08 × 2; V1, majority 0.97, 0.38, 0.31, 0.29, 0.23 and minority 0.31, 0.27, 0.16, 0.15, 0.11; V2, majority 0.98, 0.39, 0.35, 0.30, 0.27 and minority 0.28, 0.24, 0.15, 0.14, 0.09.", "The electrons with a U may settle in several states, and this is the lowest that a search found in this cell.", "The band gap is indirect, from a point near k = (0, 0.38, 0.5) to the zone-boundary point k = (0.5, 0, 0). Both edges of the gap belong to the majority spin. The least direct gap within one spin lies at a point near k = (0, 0.38, 0.5). Here k is in the reciprocal axes of the conventional cell."]}, "run_times": {"relaxation_and_ground_state": ["The learned potential PET-OMat, first guess at the structure, which DFT may not use (13 atoms): 15 s on 4 vCPUs (AMD EPYC).", "r²SCAN+U single point, 5 runs (13 atoms): from 9 s (32 k-points, spin-polarised, light settings) to 48 s (72 k-points, spin-polarised) on 4 vCPUs (AMD EPYC), summing to 1.9 min.", "r²SCAN+U single point, 46 runs (spin-polarised): from 13 s (13 atoms, 144 k-points, light settings) to 41 s (26 atoms, 128 k-points) on 16 vCPUs, summing to 17 min.", "r²SCAN+U search for the lowest filling of the orbitals, 2 runs (13 atoms, 20 k-points, spin-polarised, light settings): 16 to 71 s each on 4 vCPUs (AMD EPYC).", "r²SCAN+U relaxation, 7 runs (spin-polarised): from 36 s (13 atoms, 256 k-points, 2 steps) to 2.2 min (26 atoms, 84 k-points, 12 steps) on 16 vCPUs (AMD EPYC), summing to 8.2 min.", "r²SCAN+U single point with band energies, 3 runs (13 atoms, 256 k-points, spin-polarised): from 28 s (bands at 54 k-points) to 43 s (bands at 431 k-points) on 16 vCPUs (AMD EPYC), summing to 1.7 min.", "Together these used 7.4 vCPU-hours."]}}